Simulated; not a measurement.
{"formula": "Co2Ni2Rh", "space_group": "C2/m", "property": "relaxed structure and formation energy", "method": {"name": "r²SCAN", "program": "dft", "known_error": "On magnetic metals in our tests, it missed measured formation enthalpies by 0.08 eV per atom and volumes by 2% on average. Its competing phases and elements may have used any of our builds. Put on one zero, their energies agreed within 0.13 meV per atom in nine of ten, but about one magnetic run in fifty ended in another state."}, "notes": ["A learned potential took the relaxation's first steps, and DFT finished it. No distortion of lower symmetry was looked for, except any that an order of spins or orbitals brings, so the crystal may be unstable against one.", "The hull is built from a list of measured and predicted phases of these elements, in the same method. Most of those were relaxed by a learned potential and then loosely by DFT, which in a few left the potential's cell as it was.", "In our tests the cohesive energies of 22 transition metals missed by 0.4 eV per atom on average, and a compound carries its elements' errors in proportion.", "The states at the Fermi level are averaged over about 0.1 eV.", "The formation energy is relative to ferromagnetic fcc Co (lower in r²SCAN than its usual form), ferromagnetic fcc Ni and fcc Rh.", "Our list of phases has no other structure of this formula, so none was compared.", "r²SCAN puts the magnetic metals Cr, Fe and Co too low in energy beside many of their compounds, so one that has been made can seem unstable, most of all where that element is among its competing phases. In our tests, the formation energies of CoSb, Co₂P, Zr₂Co, HfCo₂, FeGe, FeSi and Cr₃Si lay about 0.1 to 0.2 eV per atom above measured ones, but those of Pt's alloys with Cr or Fe (CrPt₃, FePt, FePt₃ and Fe₃Pt) lay about as far below.", "The calculation leaves out spin–orbit coupling, which is strong on Rh, and can change or remove the moments, and with them the order and any gap.", "r²SCAN can give a metal moments that are too large, or that the real one lacks, and can choose the wrong order."], "values": {"formation_energy_eV_per_atom": 0.007, "energy_above_hull_meV_per_atom": 28, "cohesive_energy_eV_per_atom": 4.83, "band_gap_eV": 0.0, "states_at_fermi_level_per_eV_per_atom": 0.77, "unenhanced_sommerfeld_coefficient_mJ_per_K2_per_mol_of_atoms": 1.81, "density_g_per_cm3": 9.84, "volume_Å3_per_atom": 11.41, "magnetic_order": "ferromagnetic", "kind_of_order_is_decided_in_this_method": true, "net_moment_μB_per_formula_unit": 6.25, "dimensions_of_bonding": 3, "is_polar": false, "nearest_neighbours_Å": {"Co–Co": 2.45, "Ni–Ni": 2.47, "Co–Rh": 2.52}, "neighbours": {"Co": "3 Co (1 at 2.45 and 2 at 2.57 Å), 6 Ni at 2.50 to 2.55 Å and 3 Rh (1 at 2.52 and 2 at 2.55 Å) [cuboctahedron]", "Ni": "3 Ni (1 at 2.47 and 2 at 2.57 Å), 6 Co at 2.50 to 2.55 Å and 3 Rh (1 at 2.52 and 2 at 2.54 Å) [cuboctahedron]", "Rh": "6 Co (2 at 2.52 and 4 at 2.55 Å) and 6 Ni (2 at 2.52 and 4 at 2.54 Å) [cuboctahedron]"}, "shortest_distances_of_other_pairs_Å": {"Rh–Rh": 3.61}, "lowest_mixture_of_other_formulas": [{"formula": "Co7Rh6", "space_group": "R-3m", "share_of_atoms": 0.433, "formation_energy_eV_per_atom": -0.029, "structure_is_from": "our own calculations"}, {"formula": "CoNi8", "space_group": "I4/mmm", "share_of_atoms": 0.3, "formation_energy_eV_per_atom": -0.007, "structure_is_from": "Alexandria"}, {"formula": "CoNi", "space_group": "Pmma", "share_of_atoms": 0.267, "formation_energy_eV_per_atom": -0.024, "structure_is_from": "our own calculations"}], "energy_above_that_mixture_meV_per_atom": 28}, "structure": {"cell": {"a": 7.959, "b": 3.607, "c": 5.615, "beta": 134.92}, "sites": [["Co", "4i", 0.4021, 0, 0.2077], ["Ni", "4i", 0.197, 0, 0.6005], ["Rh", "2a", 0, 0, 0]], "relaxed_in": "r²SCAN", "before_relaxation": {"source": "a calculated one from the Alexandria database", "space_group": "C2/m", "cell": {"a": 8.054, "b": 3.618, "c": 5.676, "beta": 134.77}, "sites": [["Co", "4i", 0.4015, 0, 0.2079], ["Ni", "4i", 0.197, 0, 0.6006], ["Rh", "2a", 0, 0, 0]]}}, "run_times": {"relaxation_and_ground_state": ["The learned potential PET-OMat, first guess at the structure, which DFT may not use (5 atoms): 6 s on 4 vCPUs (AMD EPYC).", "r²SCAN single point, 7 runs (5 atoms): from 7 s (160 k-points, spin-polarised) to 33 s (768 k-points, spin-polarised, light settings) on 4 vCPUs (AMD EPYC), summing to 1.9 min.", "r²SCAN single point, 20 runs (spin-polarised): from 10 s (10 atoms, 384 k-points, light settings) to 55 s (20 atoms, 450 k-points) on 16 vCPUs (AMD EPYC), summing to 5.7 min.", "r²SCAN relaxation, 4 runs (spin-polarised): from 13 s (5 atoms, 768 k-points, 6 steps) to 42 s (20 atoms, 160 k-points, 6 steps) on 16 vCPUs (AMD EPYC), summing to 93 s.", "r²SCAN single point with band energies, 2 runs (5 atoms, 1,792 k-points, bands at 469 k-points, spin-polarised): 20 to 23 s each on 16 vCPUs (AMD EPYC).", "Together these used 2.3 vCPU-hours."]}}